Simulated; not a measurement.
{"formula": "Ba3Ta4O12", "space_group": "Im-3m", "property": "plasma frequency and Fermi velocity", "method": {"name": "r²SCAN", "program": "The DFT code and BoltzTraP2 26.3.1", "known_error": "In our tests on 28 metals, its plasma frequencies missed the measured ones by 13% in the median and were mostly too high, most of all in the magnets Fe and FeSn, at 1.7 and 2.6 times the measured."}, "notes": ["BoltzTraP2 interpolated the bands from 84 irreducible k-points. The sums over the Fermi surface are at 300 K, without spin–orbit coupling. The plasma frequency is Drude's, unscreened. All electrons are taken to have one mean free path λ, which isn't calculated. Correlations that make electrons heavier are left out."], "structure": {"cell": {"a": 8.09}, "sites": [["Ba", "6b", 0, 0.5, 0.5], ["Ta", "8c", 0.25, 0.25, 0.25], ["O", "24h", 0, 0.2538, 0.2538]], "relaxed_in": "r²SCAN", "starting_structure": "a calculated one from the Alexandria database"}, "values": {"plasma_frequency_eV": 3.67, "rms_fermi_velocity_1e5_m_per_s": 6.18, "resistivity_times_mean_free_path_1e-16_ohm_m2": 22.8}, "ground_state": {"method": "r²SCAN", "program": "dft", "energy_above_hull_meV_per_atom": 26, "magnetic_order": "none"}, "notes_on_the_results": {"notes": ["On their own k-mesh, these sums have 0.19 states per eV and atom at the Fermi level."]}, "run_times": {"this_property": ["r²SCAN single point with band energies, 4 runs (19 atoms, 6×6×6 k-mesh): from 17 s (bands at 20 k-points) to 1.7 min (bands at 320 k-points) on 4 vCPUs, summing to 2.7 min.", "r²SCAN single point with band energies (19 atoms, 6×6×6 k-mesh, bands at 320 k-points): 4 s on one H100 GPU.", "BoltzTraP2, band interpolation and Boltzmann transport, 3 runs (19 atoms, 3 bands): from 5 s (84 irreducible k-points) to 7 s (47 irreducible k-points) on 4 vCPUs (AMD EPYC), summing to 18 s.", "Together these used 12 vCPU-minutes and 4 s of an H100."]}}